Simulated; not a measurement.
{"formula": "Pb4Fe3O8Br", "space_group": "P4/mmm", "property": "phonon spectrum", "method": {"name": "harmonic phonons by finite displacements in r²SCAN+U", "program": "Our DFT code for the forces and phonopy 4.13 for the interpolation, with our own scripts for the force constants and sums", "known_error": "In our tests of r²SCAN, 11 of 136 crystals with a measured structure had an imaginary mode, and in 7 crystals whose lowest mode was at 20i to 73i cm⁻¹, VASP's lay within 9 cm⁻¹ of it."}, "notes": ["The force constants are from frozen waves at 6 distinct wavevectors, on a superlattice that is at least 7 Å across.", "The LO–TO splitting is from Born charges and ε∞ found by perturbation theory in our DFT code with PBEsol+U, on the crystal as relaxed in PBEsol+U, with a U of 3.5 eV on Fe, so the longitudinal modes and the highest frequency are less sure than the rest.", "The zone's boundary is listed only where a wave doubles the cell.", "The dispersion's lines are in the reciprocal axes of the conventional cell, and run from Γ up to the wave that doubles the primitive cell. A point with * is interpolated, which is least sure for the lowest branches, and can make a real mode imaginary. At ζ = 0 the longitudinal modes have their shift for that direction. On a superlattice under 10 Å across, a low mode with * can be off by half or more, as one was in our test of HfVGe.", "A negative frequency is an imaginary one.", "The vibrations are calculated without spin–orbit coupling, which can shift them with such heavy atoms.", "The remaining notes are on the crystal's structure and ground state.", "In our tests on oxides, the gap in r²SCAN with a U missed measured ones by 0.5 eV on average, and was about as often too wide as too narrow.", "With spin–orbit coupling a gap in r²SCAN+U is usually too narrow, so it needn't be nearer the real one than the gap without.", "r²SCAN+U can choose the wrong magnetic order, or give one to a crystal that really has none."], "caution": "Some of these results are doubtful; see the notes after them.", "structure": {"cell": {"a": 3.933, "c": 15.661}, "sites": [["Pb", "2g", 0, 0, 0.1131], ["Pb", "2g", 0, 0, 0.3704], ["Fe", "1c", 0.5, 0.5, 0], ["Fe", "2h", 0.5, 0.5, 0.2499], ["O", "2f", 0, 0.5, 0], ["O", "2h", 0.5, 0.5, 0.1311], ["O", "4i", 0, 0.5, 0.2811], ["Br", "1d", 0.5, 0.5, 0.5]], "relaxed_in": "r²SCAN+U (U = 2.5 eV on Fe)", "starting_structure": "a calculated one from the Materials Cloud three-dimensional crystals database, as copied in the data set Massive Atomic Diversity"}, "values": {"has_imaginary_modes": true, "most_imaginary_frequency_cm-1": -187, "most_imaginary_at": "M", "highest_frequency_cm-1": 727, "optical_frequencies_at_gamma_cm-1": [-81, -81, -29, -29, 41, 41, 51, 58, 58, 73, 80, 80, 101, 116, 135, 135, 146, 146, 147, 208, 208, 218, 218, 222, 223, 236, 243, 243, 270, 270, 281, 281, 282, 282, 336, 443, 444, 474, 474, 474, 474, 591, 591, 657, 691], "frequencies_at_zone_boundary_cm-1": {"M": [-187, -41, -41, -39, -39, 53, 67, 67, 70, 76, 78, 78, 87, 96, 96, 97, 98, 98, 147, 147, 186, 198, 198, 236, 236, 243, 243, 244, 266, 277, 277, 288, 288, 298, 298, 302, 302, 340, 340, 395, 461, 470, 492, 543, 560, 625, 646, 727], "A": [-187, -42, -42, -39, -39, 53, 62, 62, 70, 75, 82, 82, 89, 94, 94, 96, 101, 101, 146, 146, 186, 198, 198, 238, 238, 242, 242, 242, 267, 277, 277, 288, 289, 298, 298, 302, 302, 340, 340, 395, 464, 468, 492, 543, 561, 624, 647, 726], "Z": [-81, -81, -30, -30, 19, 19, 27, 30, 30, 53, 62, 62, 80, 80, 88, 109, 120, 135, 135, 146, 146, 155, 208, 208, 218, 218, 222, 223, 243, 243, 244, 270, 270, 281, 281, 282, 282, 425, 444, 447, 474, 474, 474, 474, 591, 591, 691, 692], "R": [-51, -27, -19, 26, 48, 58, 59, 68, 68, 68, 84, 88, 88, 94, 99, 103, 155, 156, 170, 189, 190, 205, 215, 242, 243, 252, 253, 255, 257, 272, 299, 301, 309, 320, 344, 345, 379, 392, 421, 434, 440, 440, 490, 495, 583, 587, 642, 691], "X": [-50, -27, -19, 26, 46, 58, 58, 68, 68, 72, 84, 88, 90, 92, 98, 103, 152, 156, 170, 190, 194, 205, 213, 242, 243, 252, 253, 255, 257, 272, 300, 303, 309, 318, 343, 345, 380, 391, 422, 434, 440, 440, 491, 495, 583, 587, 642, 691]}, "dispersion_cm-1": {"(ζ, 0, 0)": {"ζ = 0": [-81, -29, -29, 0, 0, 0, 38, 41, 41, 51, 58, 69, 73, 80, 101, 116, 116, 135, 135, 146, 147, 148, 208, 208, 218, 219, 222, 223, 236, 243, 252, 270, 270, 281, 282, 282, 336, 407, 443, 444, 474, 474, 474, 493, 591, 614, 657, 691], "ζ = 1/4*": [-42, -20, 9, 38, 55, 56, 56, 61, 67, 71, 75, 80, 82, 89, 97, 105, 114, 155, 156, 168, 189, 196, 212, 221, 229, 230, 231, 239, 246, 255, 273, 273, 307, 308, 325, 332, 363, 383, 419, 422, 461, 461, 491, 495, 588, 599, 648, 693], "ζ = 1/2": [-50, -27, -19, 26, 46, 58, 58, 68, 68, 72, 84, 88, 90, 92, 98, 103, 152, 156, 170, 190, 194, 205, 213, 242, 243, 252, 253, 255, 257, 272, 300, 303, 309, 318, 343, 345, 380, 391, 422, 434, 440, 440, 491, 495, 583, 587, 642, 691]}, "(ζ, ζ, 0)": {"ζ = 0": [-81, -29, -29, 0, 0, 0, 38, 41, 41, 51, 58, 69, 73, 80, 101, 116, 116, 135, 135, 146, 147, 148, 208, 208, 218, 219, 222, 223, 236, 243, 252, 270, 270, 281, 282, 282, 336, 407, 443, 444, 474, 474, 474, 493, 591, 614, 657, 691], "ζ = 1/4*": [-47, -13, 24, 47, 56, 57, 58, 58, 65, 68, 75, 77, 87, 92, 93, 101, 122, 130, 172, 179, 188, 202, 205, 210, 227, 243, 252, 255, 263, 270, 276, 279, 297, 298, 310, 336, 358, 381, 400, 400, 434, 443, 527, 530, 547, 612, 646, 707], "ζ = 1/2": [-187, -41, -41, -39, -39, 53, 67, 67, 70, 76, 78, 78, 87, 96, 96, 97, 98, 98, 147, 147, 186, 198, 198, 236, 236, 243, 243, 244, 266, 277, 277, 288, 288, 298, 298, 302, 302, 340, 340, 395, 461, 470, 492, 543, 560, 625, 646, 727]}, "(0, 0, ζ)": {"ζ = 0": [-81, -81, -29, -29, 0, 0, 0, 41, 41, 58, 58, 73, 75, 80, 80, 112, 116, 135, 135, 146, 146, 155, 208, 208, 218, 218, 222, 223, 243, 243, 244, 270, 270, 281, 281, 282, 282, 414, 444, 445, 474, 474, 474, 474, 591, 591, 686, 691], "ζ = 1/4*": [-81, -81, -30, -30, 11, 11, 18, 37, 37, 60, 60, 61, 80, 80, 84, 110, 118, 135, 135, 146, 146, 155, 208, 208, 218, 218, 222, 223, 243, 243, 244, 270, 270, 281, 281, 282, 282, 420, 444, 446, 474, 474, 474, 474, 591, 591, 688, 692], "ζ = 1/2": [-81, -81, -30, -30, 19, 19, 27, 30, 30, 53, 62, 62, 80, 80, 88, 109, 120, 135, 135, 146, 146, 155, 208, 208, 218, 218, 222, 223, 243, 243, 244, 270, 270, 281, 281, 282, 282, 425, 444, 447, 474, 474, 474, 474, 591, 591, 691, 692]}}, "density_of_states": {"bin_width_cm-1": 40, "percent_of_modes": [3, 15, 11, 4, 7, 9, 10, 9, 4, 4, 4, 3, 3, 3, 2, 2, 2, 2, 0], "percent_imaginary": 5.6}, "mean_frequency_cm-1": null, "zero_point_energy_meV_per_atom": null, "vibrational_entropy_J_per_K_mol_atoms": null, "isochoric_heat_capacity_J_per_K_mol_atoms": null}, "ground_state": {"method": "r²SCAN+U", "program": "our DFT code", "energy_above_hull_meV_per_atom": 22, "magnetic_order": "antiferromagnetic"}, "notes_on_the_results": {"notes": ["There are imaginary modes at 6 of the 6 wavevectors that were calculated. The lowest calculated mode is 187i cm⁻¹ at M. It has 100% of its kinetic energy on O, and moves the atoms mostly perpendicular to c. O moves furthest. So the crystal would distort at 0 K, unless zero-point motion prevents it. Heat can make such a structure stable, which harmonic phonons can't show.", "The optical frequencies at Γ are without the shift of the longitudinal modes, which takes none above the highest.", "The sums over the modes don't count as values, since they need every mode to be real. With every imaginary mode, which is 5.6% of all, taken as a real one of the same size, the sums over the zone give a mean frequency of 244 cm⁻¹, a zero-point energy of 45.4 meV per atom, and at 298 K an entropy of 31.6 and a heat capacity of 21.5 J/(K·mol of atoms). The lowest gap in the spectrum runs from 625 to 642 cm⁻¹.", "The forces are those of its calculated antiferromagnetic order at 0 K.", "The remaining notes are on the crystal's structure and ground state.", "In rougher runs, whose k-points may differ, another magnetic order lies only 0.1 meV per Fe above the one that is given, and has a gap in r²SCAN+U that is about 0.3 eV narrower.", "The ground state's band edges weren't searched for again with spin–orbit coupling, so its gap with that may be too wide."]}, "run_times": {"this_property": ["Our DFT code, r²SCAN+U single point, 51 runs (spin-polarised): from 27 s (32 atoms, 64 k-points) to 3.7 min (64 atoms, 32 k-points) on 16 vCPUs (AMD EPYC), summing to 84 min.", "Our DFT code, PBEsol+U single point (32 atoms, 25 k-points, spin-polarised): 18 s on 4 vCPUs (AMD EPYC).", "Our DFT code, PBEsol+U relaxation, 2 runs (32 atoms, spin-polarised): 16 s (25 k-points, 8 steps) and 19 s (100 k-points, 2 steps) on 16 vCPUs (AMD EPYC).", "Our DFT code, PBEsol+U single point with band energies, 2 runs (32 atoms, 100 k-points, spin-polarised): 16 s (bands at 10 k-points) and 24 s (bands at 29 k-points) on 16 vCPUs (AMD EPYC).", "Our DFT code, PBEsol+U DFPT permittivity and Born charges with their ground state (32 atoms, 49 k-points, further k-points of its own for the field's response, spin-polarised): 2.0 min on 16 vCPUs (AMD EPYC).", "phonopy, phonon spectrum and thermal properties from given force constants (16 atoms): 4 s on 4 vCPUs (AMD EPYC).", "phonopy, phonon density of states from given force constants (16 atoms): 2 s on 4 vCPUs (AMD EPYC).", "phonopy, phonon dispersion from given force constants (16 atoms): 3 s on 4 vCPUs (AMD EPYC).", "Together these used 23 vCPU-hours."]}}